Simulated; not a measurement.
{"formula": "SrCaPdCu", "space_group": "Amm2", "property": "orbital make-up of the electronic states", "method": {"name": "r²SCAN, with Löwdin's projections of the states", "program": "our DFT code", "known_error": "In our tests on 61 crystals, our DFT code and VASP agreed within 0.05 eV on a centre and 1 point on a share nine times in ten, but another choice of orbitals often changes a share by 10 to 60% of itself, and typically moves a centre by 0.1 eV, or by 0.3 for an early metal's d and 0.7 for a metal's p."}, "notes": ["Our DFT code projects the states on free atoms' orbitals, made orthogonal by Löwdin's method, and our own script averages over energy, so counts and shares are approximate.", "A shell's centre is the mean energy of the middle 80% of its filled states, over all its element's atoms, and its marks are the means around their 10% and 90% points. Its count includes its share of the bonds, so a formally empty shell has one too.", "Energies are from the Fermi level, and states are counted down to −12 eV. A shell may have gaps between its marks, so its centre is a mean and needn't be a level. Weight in a distant band can pull a mark far out, and the centre too.", "Densities of states are of both spins, and are converged to about 5%, except beside narrow peaks and in dips. Those at the Fermi level are averaged over about 0.1 eV, so beside a steep edge they take in its tail.", "The empty d shells of Sr and Ca are projected on for the shares, and not for the counts.", "The d shells of Sr and Ca are wide enough to take in part of the neighbours' states, so their weight at the Fermi level can be too high."], "caution": "Some of these results are doubtful; see the notes after them.", "structure": {"cell": {"a": 4.328, "b": 4.213, "c": 11.234}, "sites": [["Sr", "2a", 0, 0, 0], ["Ca", "2b", 0.5, 0, 0.2797], ["Pd", "2a", 0, 0, 0.711], ["Cu", "2b", 0.5, 0, 0.5865]], "relaxed_in": "r²SCAN", "starting_structure": "a calculated one from the Alexandria database"}, "values": {"filled_shells": {"Pd 4d": {"electrons_per_atom": 9.7, "centre_eV": -2.86, "lower_mark_eV": -3.7, "upper_mark_eV": -2.0}, "Cu 3d": {"electrons_per_atom": 9.9, "centre_eV": -2.83, "lower_mark_eV": -3.5, "upper_mark_eV": -2.1}}, "states_at_the_fermi_level_per_eV_per_atom": 0.43, "mean_states_per_eV_per_atom_in_ranges_from_the_fermi_level": {"−1.5 to 0 eV": 0.41, "−0.3 to 0 eV": 0.44, "0 to 0.3 eV": 0.41, "0 to 1.5 eV": 0.66}, "shares_at_the_fermi_level_percent": {"Sr 4d": 27, "Ca 3d": 17, "Pd 4d": 6, "Cu 3d": 3, "the rest": 47}, "states_at_the_fermi_level_per_eV_per_atom_of_its_element": {"Sr 4d": 0.47, "Ca 3d": 0.29, "Pd 4d": 0.11, "Cu 3d": 0.044}}, "ground_state": {"method": "r²SCAN", "program": "our DFT code", "energy_above_hull_meV_per_atom": 30, "magnetic_order": "none"}, "notes_on_the_results": {"notes": ["Within 1.5 eV of the Fermi level the density of states, per eV and atom and averaged over about 0.1 eV, is highest (1.06) at the upper end of that range. Within 1.5 eV of the Fermi level it is lowest (0.21) at −0.60 eV.", "The rest of the states lies in shells that aren't named, such as most elements' outer s, or in no orbital, as between the atoms. At the Fermi level it is so large that the named shells are a poor description. Most metals' empty p shells aren't projected on, so their neighbours' counts and shares take in part of that weight."]}, "run_times": {"this_property": ["Our DFT code, r²SCAN single point with density of states, 2 runs (4 atoms, 648 k-points, 4,335-point k-mesh for the density of states): 23 to 27 s each on 16 vCPUs (AMD EPYC).", "Of these, the runs added for the analysis of the shells (methods run: r²SCAN) used 6.1 vCPU-minutes.", "Of these, the runs added for the analysis of the Fermi level (methods run: r²SCAN) used 7.2 vCPU-minutes.", "A calculation may also rest on runs that weren't added for it."]}}